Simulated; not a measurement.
{"formula": "C15H16ClCuN3O2", "space_group": "P-1", "property": "magnetic ground state among collinear orders", "method": {"name": "r²SCAN+rVV10", "program": "dft", "known_error": "On insulators without a U in our tests, it told rightly whether a magnet has a net moment or is an antiferromagnet in 124 of 135, missed measured ordered moments by 0.4 μB on average, and gave an order to 9 of 22 that really have none. Its competing phases and elements may have used any of our builds. Put on one zero, their energies agreed within 0.13 meV per atom in nine of ten, but about one magnetic run in fifty ended in another state."}, "notes": ["The moments are spins alone, and a site's is that within a sphere whose radius is about 0.4 of its atom's shortest bond.", "A label such as N1 counts that element's sites, in the structure's order.", "r²SCAN binds monovalent Cu in oxides too weakly against divalent Cu and the metal, by about 0.1 eV for each Cu atom in our test against measurement. So it makes Cu₂O unstable against CuO and Cu, though the real one is stable. r²SCAN binds monovalent Cu in halides too weakly against divalent Cu and the metal, by 0.3 to 0.5 eV for each Cu atom in our tests against measurement. So it makes the real CuCl, CuBr and CuI unstable, and halides with less Cu too stable.", "Without a U, the gap in r²SCAN+rVV10 of a compound with moments on an open d shell can be several times too narrow."], "caution": "Some of these results are doubtful; see the notes after them.", "values": {"magnetic_order": "ferromagnetic", "kind_of_order_is_decided_in_this_method": false, "net_moment_μB_per_formula_unit": 1.0, "magnetisation_T": 0.033, "site_moments_μB": {"N1": 0.06, "N2": 0.07, "Cu": 0.64, "O1": 0.06, "Cl": 0.05}, "list_of_orders": [{"order": "spins opposed in none of the Cu–Cu pairs at 4.94 Å, all at 7.89 Å and all at 9.10 Å", "energy_meV_per_magnetic_atom": -0.1}, {"order": "spins opposed in none of the Cu–Cu pairs at 4.94 Å, all at 7.89 Å and none at 9.10 Å", "energy_meV_per_magnetic_atom": -0.1}, {"order": "spins opposed in all of the Cu–Cu pairs at 4.94 Å, all at 7.89 Å and all at 9.10 Å", "energy_meV_per_magnetic_atom": 0.0}, {"order": "spins opposed in all of the Cu–Cu pairs at 4.94 Å, all at 7.89 Å and none at 9.10 Å", "energy_meV_per_magnetic_atom": 0.0}, {"order": "parallel spins", "energy_meV_per_magnetic_atom": 0}]}, "structure": {"cell": {"a": 7.043, "b": 9.269, "c": 11.142, "alpha": 85, "beta": 86.08, "gamma": 81.57}, "sites": [["N", "2i", 0.1696, 0.1282, 0.2366], ["N", "2i", 0.2211, 0.0446, 0.4572], ["N", "2i", 0.2574, 0.9719, 0.5658], ["H", "2i", 0.1333, 0.3962, 0.508], ["H", "2i", 0.1275, 0.3251, 0.9714], ["H", "2i", 0.1366, 0.5282, 0.1071], ["H", "2i", 0.1476, 0.0689, 0.066], ["H", "2i", 0.131, 0.2462, 0.6179], ["H", "2i", 0.163, 0.4683, 0.3242], ["H", "2i", 0.242, 0.8825, 0.792], ["H", "2i", 0.2455, 0.1248, 0.8542], ["H", "2i", 0.3517, 0.2921, 0.5536], ["H", "2i", 0.3201, 0.704, 0.965], ["H", "2i", 0.3808, 0.5452, 0.5502], ["H", "2i", 0.3893, 0.0475, 0.6774], ["H", "2i", 0.4407, -0.012, 0.8971], ["H", "2i", 0.4345, 0.4431, 0.93], ["H", "2i", 0.469, 0.1754, 0.8899], ["H", "2i", 0.4661, 0.3627, 0.7229], ["Cu", "2i", 0.2112, 0.9293, 0.322], ["C", "2i", 0.1408, 0.3037, 0.0677], ["C", "2i", 0.1439, 0.4151, 0.1426], ["C", "2i", 0.1532, 0.1609, 0.119], ["C", "2i", 0.1588, 0.3816, 0.2658], ["C", "2i", 0.1734, 0.236, 0.3113], ["C", "2i", 0.2028, 0.2864, 0.5344], ["C", "2i", 0.1982, 0.186, 0.4385], ["C", "2i", 0.2683, 0.8278, 0.5537], ["C", "2i", 0.2961, 0.7698, 0.777], ["C", "2i", 0.3135, 0.7251, 0.6598], ["C", "2i", 0.3387, 0.6685, 0.874], ["C", "2i", 0.372, 0.5777, 0.6415], ["C", "2i", 0.4017, 0.095, 0.8481], ["C", "2i", 0.4, 0.5222, 0.8544], ["C", "2i", 0.4166, 0.4764, 0.738], ["O", "2i", 0.2442, 0.7742, 0.455], ["O", "2i", 0.4716, 0.0953, 0.7254], ["Cl", "2i", 0.1313, 0.7975, 0.18]], "relaxed_in": "r²SCAN+rVV10", "starting_structure": "a measured one from the Crystallography Open Database"}, "ground_state": {"method": "r²SCAN+rVV10", "program": "dft", "energy_above_hull_meV_per_atom": 223}, "notes_on_the_results": {"notes": ["By their coarse meshes of k-points, the list's energies can be several meV off.", "The lowest orders that were compared lie within 1 meV per magnetic atom of each other, so in this method the crystal would order only below about 10 K, if at all, unless other pairs of spins couple more strongly.", "The magnetic order is undecided, since the lowest states are too close to rank with confidence. One of them has opposed spins and no net moment, and the values are for another.", "This is the lowest state found from 17 collinear starts. The list's distances and energies, per Cu, are from rougher runs with fewer k-points, on the structure relaxed from parallel spins. The differences below zero are too small for those runs to tell, and the lowest had no final run. The list leaves out further states, from 0.0 up."]}}